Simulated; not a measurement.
{"formula": "SrSbO2Br", "space_group": "Cmcm", "property": "electric field gradients and quadrupole couplings", "method": {"name": "r²SCAN", "program": "dft", "known_error": "In our tests on 74 crystals, 83 quadrupole couplings of various elements lay typically 10% from the measured ones, and within 25% four times in five, though small ones can be far off."}, "notes": ["The gradients are for atoms at rest. Vzz is the tensor's principal value of largest size. A coupling is the size of eQVzz/h, for the isotope's tabulated quadrupole moment Q (Stone, IAEA, INDC(NDS)-0833, 2021).", "Spin–orbit coupling is left out, which can move the gradients at and beside Sb. In our tests it moved some heavy elements' by next to nothing, and Bi's in Bi₂Se₃ by over half.", "The remaining notes are on the crystal's structure and ground state.", "The gap in r²SCAN is typically 20 to 30% too narrow, by our tests."], "structure": {"cell": {"a": 5.738, "b": 12.712, "c": 5.512}, "sites": [["Sr", "4c", 0, 0.113, 0.25], ["Sb", "4c", 0, 0.4279, 0.25], ["O", "8e", 0.2769, 0, 0], ["Br", "4c", 0, 0.7559, 0.25]], "relaxed_in": "r²SCAN", "starting_structure": "a calculated one, made by putting other elements into a structure from the Materials Project or the Crystallography Open Database and relaxing it with the learned potential PET-OMat"}, "values": {"sites": {"Sr": {"Vzz_1e21_V_per_m2": 2.18, "asymmetry": 0.29, "isotope": "87Sr", "quadrupole_coupling_size_MHz": 16.1, "highest_NQR_line_MHz": 2.66}, "Sb": {"Vzz_1e21_V_per_m2": -28.4, "asymmetry": 0.23, "isotope": "121Sb", "quadrupole_coupling_size_MHz": 373, "highest_NQR_line_MHz": 111}, "O": {"Vzz_1e21_V_per_m2": 6.29, "asymmetry": 0.72, "isotope": "17O", "quadrupole_coupling_size_MHz": 3.89, "highest_NQR_line_MHz": 1.08}, "Br": {"Vzz_1e21_V_per_m2": 0.65, "asymmetry": 0.35, "Vzz_axis": "along b", "isotope": "79Br", "quadrupole_coupling_size_MHz": 4.87, "highest_NQR_line_MHz": 2.48}}}, "ground_state": {"method": "r²SCAN", "program": "dft", "energy_above_hull_meV_per_atom": 0, "magnetic_order": "none"}, "notes_on_the_results": {"notes": ["By Löwdin's projections, Br's p orbital along the axis of Vzz holds 1.82 electrons, and the two across it 1.82 each on average. These counts move charge from anions to cations, so they compare only between sites with like neighbours, and to about 0.03 electron. In our tests an imbalance of under 0.2 electron followed the gradient poorly."]}, "run_times": {"this_property": ["r²SCAN single point with electric field gradients (10 atoms, 200 k-points): 13 s on 4 vCPUs (Intel Xeon).", "r²SCAN single point (10 atoms, 200 k-points): 29 s on 4 vCPUs (Intel Xeon).", "Together these used 2.8 vCPU-minutes."]}}